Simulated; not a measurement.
{"formula": "Ru2HfSi", "space_group": "Fm-3m", "property": "point defect", "of": {"defect": "B on Si's site"}, "method": {"name": "r²SCAN supercell at one k-point, searched from several starting structures in PBEsol, corrected for its size, and set against HSE06's band edges", "program": "VASP 6.6.1, with our DFT code for the band edges and the permittivity, and pydefect 0.10.1 for the correction", "known_error": "Twenty-four acceptors' levels were 0.26 eV from measured ones on average, and mostly too deep; formation energies were 0.5 eV off for Schottky and Frenkel pairs, nearly all in halides, and a like calculation of neutral oxygen vacancies was 0.8 eV off."}, "notes": ["Charges from +1 to −1 were calculated, in a supercell of 52 atoms whose images lie 9.7 Å apart. There, at one mean-value k-point, away from Γ, VASP relaxed nine defect structures with PBEsol, and then, with r²SCAN, the best at each charge that the defect held. A relaxation stops, often at its first step in the second functional, once it is predicted to gain under 4 meV more in the first or 8 meV in the second, and that gain is counted. One that runs out of steps may have up to 50 meV left. The size correction (after Kumagai and Oba) uses a static permittivity of 54. Across a direct gap of only 0.43 eV that permittivity may be too large, and so the correction too small.", "This method can miss carriers that trap themselves on low-spin Co in its oxides, so it may miss one on Ru here, and a shallow level may in truth be deep.", "Only the nearest neighbours are listed, so longer bonds may be left out.", "The remaining notes are on the crystal's structure and ground state.", "In an intermetallic compound, boride, carbide or silicide of a transition metal, the gap in r²SCAN can be too wide as well as too narrow."], "structure": {"cell": {"a": 6.146}, "sites": [["Ru", "8c", 0.25, 0.25, 0.25], ["Hf", "4a", 0, 0, 0], ["Si", "4b", 0.5, 0.5, 0.5]], "relaxed_in": "r²SCAN", "starting_structure": "a calculated one from the Open Quantum Materials Database"}, "values": {"host_band_gap_eV": 0.84, "stable_charges": [0, -1], "transition_levels": [{"charges": "0/-1", "above_valence_band_eV": 0.0, "below_conduction_band_eV": 0.84, "kind": "shallow acceptor"}], "formation_energy_with_fermi_level_at_valence_band_top_eV": {"0": 2.52, "-1": 2.52}, "formation_energy_with_fermi_level_in_mid_gap_eV": 2.1, "growth_for_these_energies": {"favours_the_defect": "most", "chemical_potentials_from_elements_at_0_K_eV": {"B": -1.43, "Si": -1.65}, "in_equilibrium_with": ["solid HfRu from the Materials Project", "solid Hf₂Ru₅SiB₂ from Alexandria"]}}, "ground_state": {"method": "r²SCAN", "program": "our DFT code", "energy_above_hull_meV_per_atom": 0, "magnetic_order": "none"}, "notes_on_the_results": {"notes": ["Aligned by the mean electrostatic potential, HSE06's valence-band top lies 0.17 eV below r²SCAN's, and its conduction-band bottom 0.32 eV above r²SCAN's, whose gap is 0.35 eV with the supercell's settings. These values leave out spin–orbit coupling, which narrows the ground state's gap by 0.04 eV. Unless it is said below, a deep level stays put while those edges move, so its depth changes by that edge's shift.", "The level (0/−1) is shallow: no deeper state of its hole was found by a search that began in PBEsol, and a hydrogen-like model with a calculated band mass of 0.22 free-electron masses binds it by under 0.01 eV.", "At a charge of −1, it has 4 Ru at 2.33 to 2.37 Å and 5 Hf at 2.59 to 3.11 Å, where Si had 8 Ru at 2.66 Å and 6 Hf at 3.07 Å (of which 4 Ru are now 3.01 to 3.07 Å away and 1 Hf is now 3.55 Å away), and lies 0.5 Å off the site."]}, "run_times": {"this_property": ["Our DFT code, r²SCAN single point (4 atoms, 6×6×6 k-mesh): 5 s on 4 vCPUs (Intel Xeon).", "Our DFT code, HSE06 single point (4 atoms, 6×6×6 k-mesh): 8 s on 16 vCPUs (Intel Xeon).", "Our DFT code, r²SCAN single point with band energies (4 atoms, 7×7×7 k-mesh, bands at 4 k-points): 5 s on 4 vCPUs (Intel Xeon).", "Our DFT code, r²SCAN DFPT Γ-point phonons, permittivity and Born charges with their ground state (4 atoms, 9×9×9 k-mesh, 14×14×14 k-mesh for the density and further k-points of its own for the field's response): 35 s on 4 vCPUs (AMD EPYC).", "pydefect, finite-size charge corrections, 7 runs: 2 to 3 s each on 4 vCPUs (AMD EPYC), summing to 17 s.", "Its runs, timed or not, include those on the perfect crystal, and any on an element, but not those behind its hull of competing phases."]}}